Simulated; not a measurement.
{"formula": "SrRu2O6", "space_group": "P-31m", "property": "refractive index and optical absorption", "method": {"name": "r²SCAN by independent particles, moved to HSE06's gap, without excitons, local fields, phonons or spin–orbit coupling", "program": "dft", "known_error": "We have no test on magnets, and in our tests on 54 other crystals with direct gaps over 1.2 eV, it missed the refractive index measured below the gap by 3% on average."}, "notes": ["The onsets share the error of HSE06's gap. In our one test on a magnet of a 4d or 5d metal HSE06's gap was about 2 eV wider than the measured one, and in 44 magnetic insulators of 3d metals it missed by 0.7 eV on average.", "The remaining notes are on the crystal's structure and ground state.", "r²SCAN can choose the wrong magnetic order, or give one to a crystal that really has none."], "caution": "Some of these results are doubtful; see the notes after them.", "values": {"refractive_index_at_long_wavelengths": 2.52, "electronic_permittivity": 6.35, "refractive_index_at_589_nm": 2.9, "refractive_index_at_589_nm_by_polarisation": {"across c": 3.12, "along c": 2.41}, "birefringence_at_long_wavelengths": 0.47, "birefringence_at_589_nm": 0.716, "abbe_number": null, "onset_of_direct_absorption_at_1_per_μm_eV": 2.48, "onset_above_band_gap_eV": 0.13, "onset_of_direct_absorption_at_10_per_μm_eV": 2.72, "direct_absorption_at_589_nm_per_μm": 0, "efficiency_of_an_ideal_solar_cell_0.5_μm_thick_by_direct_absorption_percent": 12.1}, "structure": {"cell": {"a": 5.216, "c": 5.254}, "sites": [["Sr", "1a", 0, 0, 0], ["Ru", "2d", "1/3", "2/3", 0.5], ["O", "6k", 0.379, 0, 0.2998]], "relaxed_in": "r²SCAN", "starting_structure": "a calculated one from the Materials Project"}, "ground_state": {"method": "r²SCAN", "program": "dft", "energy_above_hull_meV_per_atom": 0, "magnetic_order": "antiferromagnetic"}, "notes_on_the_results": {"notes": ["Every transition is moved up by 1.29 eV, which makes the least direct gap 2.48 eV, as in HSE06. The band gap in HSE06 is 2.35 eV, and without phonons nothing is absorbed between the two.", "The transition across r²SCAN's least direct gap is weak: its Kane energy 2|p|²/m is 0.10 eV, as a mean over polarisations (0.10 across c and 0.08 along c). Several states lie at each end, and the Kane energy is summed over those at one end. No transition at that point up to 3.0 eV higher has a mean Kane energy of 1 eV.", "Up to 9 eV, the mean ε₂, smoothed, has peaks of 16 at 3.0 eV, 5.9 at 4.8 eV, 5.9 at 6.9 eV and 9.5 at 8.2 eV.", "The mean index rises by 0.6661 from 656 to 486 nm, for an Abbe number of 2.9, which doesn't count, since the crystal absorbs at or near those wavelengths.", "Sunlight (AM1.5G) offers 8.2 mA/cm² above the band gap of 2.35 eV, of which a film 500 nm thick on a mirror, with no reflection at its front, absorbs 6.4. With only the radiative loss of a perfect absorber with that gap, a film's efficiency would be 12.1%. That is as uncertain as the absorption near the edge.", "The shift exceeds the gap that it corrects, so the strength of the absorption near the edge is uncertain. Where that absorption is strong, the index is uncertain too, even at long wavelengths. In a magnet one shift for all transitions is crude, and those within an ion's own shell, which colour many such crystals, are missing.", "The remaining notes are on the crystal's structure and ground state.", "Without a U, the gap in r²SCAN of a compound with moments on an open d shell can be several times too narrow.", "The ground state leaves out spin–orbit coupling, which is strong on Ru, and can change or remove the moments, and with them the order and any gap."]}, "run_times": {"this_property": ["HSE06 single point with band energies (18 atoms, 32 k-points, bands at 1 k-point, spin-polarised): 1.7 min on 16 vCPUs (AMD EPYC).", "r²SCAN single point with independent-particle optics, 2 runs (18 atoms, 196 k-points, spin-polarised): 20 s (1 k-point for the optics, 54 empty bands) and 6.2 min (84 empty bands) on 16 vCPUs (AMD EPYC).", "Together these used 2.2 vCPU-hours."]}}